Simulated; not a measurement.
{"formula": "SbB3O6", "space_group": "C2", "property": "refractive index and optical absorption", "method": {"name": "r²SCAN by independent particles, moved to HSE06's gap, without excitons, local fields, phonons or spin–orbit coupling", "program": "dft", "known_error": "In our tests on 54 crystals with direct gaps over 1.2 eV, it missed the refractive index measured below the gap by 3% on average, while Abbe numbers were about a quarter too high, and absorption near the edge was often only half the measured."}, "notes": ["If p, d or f levels of Sb form a band edge, spin–orbit coupling mixes them, which can shrink the spread between polarisations.", "Coordinates of k are in the reciprocal axes of the conventional cell.", "The remaining notes are on the crystal's structure and ground state.", "The gap in r²SCAN is typically 20 to 30% too narrow, by our tests."], "values": {"refractive_index_at_long_wavelengths": 1.79, "electronic_permittivity": 3.19, "refractive_index_at_589_nm": 1.81, "refractive_index_at_589_nm_by_polarisation": {"along b": 1.74, "at 45° from a": 1.79, "at 30° from c": 1.91}, "birefringence_at_long_wavelengths": 0.154, "birefringence_at_589_nm": 0.166, "abbe_number": 41, "onset_of_direct_absorption_at_1_per_μm_eV": 5.85, "onset_above_band_gap_eV": 0.53, "onset_of_direct_absorption_at_10_per_μm_eV": 5.88, "direct_absorption_at_589_nm_per_μm": 0, "efficiency_of_an_ideal_solar_cell_0.5_μm_thick_by_direct_absorption_percent": 0.0}, "structure": {"cell": {"a": 7.122, "b": 5.015, "c": 6.42, "beta": 105.61}, "sites": [["Sb", "2a", 0, 0, 0], ["B", "2b", 0, 0.7339, 0.5], ["B", "4c", 0.2454, 0.578, 0.302], ["O", "4c", 0.0932, 0.9132, 0.6876], ["O", "4c", 0.1481, 0.567, 0.4537], ["O", "4c", 0.1983, 0.7258, 0.1166]], "relaxed_in": "r²SCAN", "starting_structure": "a calculated one, made by putting other elements into a structure from the Materials Project or the Crystallography Open Database and relaxing it with the learned potential PET-OMat"}, "ground_state": {"method": "r²SCAN", "program": "dft", "energy_above_hull_meV_per_atom": 0, "magnetic_order": "none"}, "notes_on_the_results": {"notes": ["Every transition is moved up by 0.88 eV, which makes the least direct gap 5.85 eV, as in HSE06. The band gap in HSE06 is 5.32 eV, and without phonons nothing is absorbed between the two.", "The transition across r²SCAN's least direct gap, at a point near k = (0.94, 0, −0.21), is allowed: its Kane energy 2|p|²/m is 1.6 eV, as a mean over polarisations.", "Some polarisation reaches 1 per μm at 5.85 eV, and at 6.15 eV all of them do, a spread of 0.30 eV.", "Up to 13 eV, the mean ε₂, smoothed, has peaks of 3.3 at 6.4 eV, 4.4 at 7.4 eV, 2.6 at 8.9 eV and 3.4 at 10.8 eV.", "The onsets share the error of HSE06's gap. In our tests on crystals other than halides to which it gave 4 to 6 eV, HSE06 missed 14 measured band gaps by 0.4 eV on average, nearly always too narrow, and 28 edges of absorption by as much, either way."]}, "run_times": {"this_property": ["HSE06 single point with band energies (10 atoms, 48 k-points, bands at 4 k-points): 25 s on 16 vCPUs (AMD EPYC).", "r²SCAN single point with independent-particle optics, 2 runs (10 atoms, 192 k-points): 9 s (1 k-point for the optics, 18 empty bands) and 12 min (27 empty bands) on 4 vCPUs.", "Together these used 54 vCPU-minutes."]}}